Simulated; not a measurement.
{"formula": "TaRh3", "space_group": "Pm-3m", "property": "relaxed structure and ground state", "method": {"name": "r²SCAN+rVV10", "program": "dft", "spin_orbit_shift_from": {"band gap": "r²SCAN+rVV10+SOC", "formation energy": "r²SCAN+rVV10+SOC"}, "in_general": "The crystal is relaxed with density functional theory in a plane-wave PAW code, using r²SCAN+rVV10, with spin. That is r²SCAN, a meta-GGA functional, with the nonlocal rVV10 term for dispersion forces. DFT starts from a learned potential's guess (PET-MAD or PET-OMat) where that lies near the starting structure, and from the starting structure too where the guess goes far. A few collinear magnetic orders are tried wherever a moment survives, and the relaxation keeps the starting symmetry unless such an order lowers it. All this is at 0 K, for perfectly ordered crystals, without zero-point energy, spin–orbit coupling or a Hubbard U."}, "structure": {"cell": {"a": 3.852}, "sites": [["Ta", "1a", 0, 0, 0], ["Rh", "3c", 0, 0.5, 0.5]], "relaxed_in": "r²SCAN+rVV10", "starting_structure": "a measured one from the Crystallography Open Database", "before_relaxation": {"space_group": "Pm-3m", "cell": {"a": 3.86}, "sites": [["Ta", "1a", 0, 0, 0], ["Rh", "3c", 0, 0.5, 0.5]]}}, "values": {"volume_Å3_per_atom": 14.29, "density_g_per_cm3": 14.22, "formation_energy_eV_per_atom": -0.653, "cohesive_energy_eV_per_atom": 7.11, "band_gap_eV": 0.0, "formation_energy_with_spin_orbit_eV_per_atom": -0.654, "band_gap_with_spin_orbit_eV": 0.0, "magnetic_order": "none"}, "measured": ["Measured at an unlisted temperature: a = 3.860 Å (Transactions of the American Institute of Mining, Metallurgical and Petroleum Engineers 215, 976, 1959; COD 1537859). The relaxed volume is 0.6% smaller."], "notes_on_the_results": {"notes": ["Relaxed TaRh₃: space group Pm-3m, 4 atoms in the primitive cell, 14.29 Å³ per atom, 14.22 g/cm³", "Neighbours: Ta has 12 Rh at 2.72 Å [cuboctahedron]. Rh has 4 Ta at 2.72 Å and 8 Rh at 2.72 Å [cuboctahedron]. The shortest Ta–Ta distance is 3.85 Å.", "Formation energy: −0.653 eV per atom, from bcc Ta (space group Im-3m) and fcc Rh (space group Fm-3m).", "Cohesive energy: 7.11 eV per atom, from free atoms. The elements' own are Ta 8.34, Rh 5.82. The calculated values leave out spin–orbit coupling.", "Magnetism: no moments. No lower state came from starting with parallel spins.", "Band gap (r²SCAN+rVV10): none, so it is a metal. The density of states at the Fermi level, averaged over about 0.1 eV, is 0.46 per eV per atom.", "In r²SCAN+rVV10 it is a metal with spin–orbit coupling and without it. The coupling hardly changes the density of states at the Fermi level.", "In r²SCAN+rVV10 the coupling lowers the formation energy by 0.001 eV per atom, to −0.654."]}, "run_times": {"this_calculation": ["r²SCAN+rVV10 single point, 4 runs (4 atoms): from 4 s (9×9×9 k-mesh, light settings) to 5 s (9×9×9 k-mesh, spin-polarised, light settings) on 4 vCPUs, summing to 19 s.", "r²SCAN+rVV10 relaxation (4 atoms, 686 k-points, 5 steps): 7 s on 4 vCPUs (Intel Xeon).", "r²SCAN+rVV10 relaxation (4 atoms, 3,456 k-points, 5 steps): 8 s on 16 vCPUs (Intel Xeon).", "r²SCAN+rVV10 single point with band energies (4 atoms, 686 k-points, bands at 140 k-points): 8 s on 4 vCPUs (Intel Xeon).", "r²SCAN+rVV10 single point with density of states (4 atoms, 2,916 k-points): 7 s on 4 vCPUs (Intel Xeon).", "r²SCAN+rVV10+SOC single point with density of states (4 atoms, 2,916 k-points): 9 s on 16 vCPUs (Intel Xeon).", "Together these used 7.3 vCPU-minutes."]}}